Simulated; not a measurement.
{"formula": "RbAmGeS4", "space_group": "P2_1", "property": "magnetic ordering temperature, exchange couplings and magnons", "method": {"name": "r²SCAN+rVV10 fit to collinear orders' energies, with a classical Monte Carlo", "program": "The DFT code and UppASD 6.0.2", "known_error": "Our tests had too few crystals with such spins to give its error."}, "notes": ["These values belong to the calculated collinear order, which may well not be the real one, and another order would have others.", "The couplings are from the energies of collinear orders, with the relaxed crystal held. 15 runs were made, in cells of up to 28 atoms. The k-meshes have 32 to 60 points.", "The Curie–Weiss temperature is much rougher than an ordering temperature, and can have the wrong sign where couplings compete.", "With the same couplings, quantum spins S would have mean-field and Curie–Weiss temperatures (S + 1)/S times as large as these classical ones.", "The remaining notes are on the crystal's structure and ground state.", "Nearly all the compounds of Am from which the hull is built are copies of like elements' compounds, so a missing competing phase is likelier than usual.", "A partly filled 5f shell has several states in r²SCAN, and a calculation can end in one that is up to 0.1 eV per atom above the lowest, with another gap and another ranking of the magnetic orders. In our tests against measurement, r²SCAN bound trivalent americium too weakly, by about 0.8 eV for each Am atom, and tetravalent by 0.4. So it can make americium divalent where it really isn't.", "The ground state's moments on americium are the spins alone, without the orbital moments that spin–orbit coupling brings. In trivalent americium, the usual kind, the orbital moment cancels the spin, so americium may really have no moment.", "r²SCAN puts the filled 5f levels of americium too high and the empty ones too low, so the real gap may be much wider than r²SCAN's.", "The ground state's two gaps alone don't show whether spin–orbit coupling has inverted the bands.", "With spin–orbit coupling a gap in r²SCAN+rVV10 is usually too narrow, unless the bands are inverted, so it needn't be nearer the real one than the gap without.", "r²SCAN+rVV10 can choose the wrong magnetic order, or give one to a crystal that really has none."], "caution": "The crystal's structure or ground state is in some doubt; see the notes after the results.", "values": {"curie_temperature_K": null}, "structure": {"cell": {"a": 6.572, "b": 6.738, "c": 8.867, "beta": 108.28}, "sites": [["Rb", "2a", 0.2368, 0, 0.4371], ["Am", "2a", 0.2645, 0.0313, 0.9452], ["Ge", "2a", 0.286, 0.4855, 0.1763], ["S", "2a", 0.0709, 0.4269, 0.9324], ["S", "2a", 0.091, 0.4841, 0.3359], ["S", "2a", 0.4682, 0.7487, 0.7818], ["S", "2a", 0.4816, 0.7579, 0.2001]], "relaxed_in": "r²SCAN+rVV10", "starting_structure": "a guess, made by putting other elements into another crystal's structure, with its cell estimated from like compounds, by learned potentials and a fit to DFT's volumes"}, "ground_state": {"method": "r²SCAN+rVV10", "program": "dft", "energy_above_hull_meV_per_atom": 0, "magnetic_order": "ferromagnetic", "kind_of_order_is_decided_in_this_method": false}, "notes_on_the_results": {"notes": ["Because of the f moments of Am, none of the figures below is given as a value.", "They are fitted to E = −Σ J e·e over pairs of unit vectors, so a positive J favours parallel spins. There are 6 couplings, out to 8.9 Å, which take in those of longer bonds. Of the couplings, 1 is too small to tell from none, and taken as none. The fit misses the energies by 0.07 meV per spin, where those energies span 11 meV per spin. The spins are Am 6.0 μB, by the orders' net moments. Spin–orbit coupling is left out, and the functional describes the f moments of Am badly, so what follows may be far from the truth.", "The chief couplings in meV, each with the first atom's number of such neighbours: Am–Am +3.03 (2 at 4.47 Å), +2.38 (2 at 5.15 Å), +0.60 (2 at 6.57 Å), +0.17 (2 at 6.74 Å), +0.09 (2 at 8.28 Å).", "All of one atom's couplings add up to: Am +12.5 meV.", "In the model this order is stable against every small turn, so no spiral, canting or other order lies lower.", "In a classical Monte Carlo (UppASD) it orders at 28 K, against 48 K in mean field. The Curie–Weiss temperature is +48 K for these classical spins.", "Magnons, by UppASD's linear spin-wave theory without anisotropy: their band is 7.3 meV wide, and the stiffness D of ħω = Dq² is 11 meV Å², the geometric mean of three principal values that run from 2.0 to 28. That is an exchange stiffness A of 0.14 pJ/m.", "The remaining notes are on the crystal's structure and ground state.", "The magnetic order is undecided, since the lowest states are too close to rank with confidence."]}, "run_times": {"this_property": ["r²SCAN+rVV10 single point, 15 runs (spin-polarised): from 69 s (28 atoms, 36 k-points) to 3.5 min (28 atoms, 40 k-points) on 16 vCPUs (Intel Xeon), summing to 31 min.", "UppASD, classical Heisenberg Monte Carlo temperature scan with the model's ground state and spin waves (2 spins and 10 couplings per cell, supercells of some thousands of spins): 21 s on 16 vCPUs (AMD EPYC).", "Together these used 8.4 vCPU-hours."]}}